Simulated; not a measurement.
{"formula": "Sc0.75Mn0.25S", "space_group": "Fm-3m", "property": "random alloy", "of": {"alloy": "Sc1-xMnxS", "x": 0.25}, "method": {"name": "r²SCAN on a special quasirandom cell of 64 atoms, at 0 K and without the entropy of mixing", "program": "The DFT code, and icet 4.0 for the arrangement", "known_error": "We have no test on such alloys, and in our tests on eight alloys of two metals, the mixing energy missed the measured or fitted one by 17 meV per atom on average, and by 48 in Cu–Au."}, "notes": ["The cell's spins were started in the antiferromagnetic order that was found for MnS. No other start was tried, so a lower state may exist, and a real alloy's spins may be disordered. The mixing energy is taken from each end member's own lowest state, which for ScS has no moments.", "In our tests on metals, r²SCAN made strong magnets' moments 14% too large on average, and gave moments to many that have no magnetic order, which can also shift a mixing energy.", "Without a U, r²SCAN's gap in a compound with moments on an open d shell can be several times too narrow, or missing.", "The distances are means over each shared site's 6 nearest atoms."], "structure": {"cell": {"a": 5.199}, "sites": [[{"Sc": 0.75, "Mn": 0.25}, "4a", 0, 0, 0], ["S", "4b", 0.5, 0.5, 0.5]], "relaxed_in": "r²SCAN", "starting_structure": "one between the relaxed ScS and MnS, both begun in the structure of ScS, which is a calculated one from the Materials Project"}, "values": {"mixing_energy_meV_per_atom": 14.2, "interaction_parameter_eV_per_shared_site": 0.152, "formation_energy_eV_per_atom": -1.835, "net_spin_moment_μB_per_atom": null, "mean_sizes_of_spin_moments_in_atomic_spheres_μB": {"Mn": 4.18}, "density_g_per_cm3": 3.76, "volume_Å3_per_atom": 17.57, "volume_above_vegards_law_percent": 0.0, "mean_nearest_neighbour_distances_Å": {"Sc–S": 2.61, "Mn–S": 2.58}}, "ground_state": {"method": "r²SCAN", "program": "dft", "energy_above_hull_meV_per_atom": 105}, "notes_on_the_results": {"notes": ["The cell has no gap in r²SCAN, so HSE06 wasn't run.", "Among measured and predicted phases the hull is of Sc3S4 (C2/m) and Mn, and lies 91 meV per atom below the end members in this structure, from which the mixing energy is taken.", "The mixing energy takes the end members on the cell's own k-points, and would be 13.9 meV per atom with them on their usual meshes. In our tests on small cells of metals, the k-points left errors of up to 4 meV per atom in the mixing energy.", "The cell's net moment of 0.14 μB per atom doesn't count as a value, since it depends on how this one arrangement shares the atoms between the two directions of spin.", "The structure is the supercell's average, in ScS's symmetry, and the atoms lie up to 0.07 Å from its sites. A learned potential took the relaxation's first steps, and DFT finished it.", "The formation energy is relative to hcp Sc (ferromagnetic in r²SCAN, unlike the real metal; the moments lower that metal by about 40 meV per Sc atom), antiferromagnetic δ-Mn (lower in r²SCAN than its usual form) and orthorhombic S₈."]}, "run_times": {"this_property": ["r²SCAN single point, 4 runs (2 atoms): from 3 s (12×12×12 k-mesh, spin-polarised, light settings) to 4 s (6×6×6 k-mesh, spin-polarised) on 4 vCPUs (AMD EPYC), summing to 13 s.", "r²SCAN relaxation, 2 runs (2 atoms, 4 steps): 4 s (14×14×14 k-mesh) and 5 s (18×18×18 k-mesh) on 4 vCPUs (AMD EPYC).", "r²SCAN single point with band energies (2 atoms, 11×11×11 k-mesh, bands at 199 k-points): 4 s on 4 vCPUs (AMD EPYC).", "The learned potential PET-OMat, first guess at the structure, which DFT may not use (2 atoms): 10 s on 4 vCPUs (Intel Xeon).", "r²SCAN single point, 15 runs: from 4 s (2 atoms, 7×7×7 k-mesh, spin-polarised) to 49 s (4 atoms, 1,600 k-points, spin-polarised) on 4 vCPUs (Intel Xeon), summing to 3.2 min.", "r²SCAN single point (64 atoms, 100 k-points, spin-polarised): 9.8 min on 16 vCPUs (Intel Xeon).", "r²SCAN relaxation, 5 runs (spin-polarised): from 7 s (2 atoms, 1,024 k-points, 2 steps) to 19 s (2 atoms, 18×18×18 k-mesh, 4 steps) on 4 vCPUs (Intel Xeon), summing to 67 s.", "r²SCAN relaxation (64 atoms, 45 k-points, spin-polarised, 7 steps): 13 min on 16 vCPUs (Intel Xeon).", "r²SCAN single point with band energies, 2 runs (4 atoms, 500 k-points, spin-polarised): 8 s (bands at 8 k-points) and 16 s (bands at 99 k-points) on 4 vCPUs (Intel Xeon).", "The learned potential PET-OMat, relaxations of the shaken end members, with the choice of their supercell (64 atoms): 20 s on 4 vCPUs (Intel Xeon).", "icet and the learned potential PET-OMat, search for a special quasirandom structure, and its relaxation to start DFT from (64 atoms): 49 s on 4 vCPUs (Intel Xeon).", "Together these used 6.4 vCPU-hours.", "Its runs, timed or not, include those on its pure end members."]}}